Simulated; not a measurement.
{"formula": "ZnAlAsS", "space_group": "R3m", "property": "large polarons", "method": {"name": "r²SCAN, by Fröhlich's model and Feynman's solution of it, from the band masses, the Born charges and the vibrations at Γ", "program": "dft", "known_error": "In our tests on six simple semiconductors and halides, the electrons' coupling lay within 20% of the value that follows from measurements in five (listed by Devreese, arXiv:cond-mat/0004497) and was half of it in CuCl (whose measured phonon we took from memory), and holes, edges of d or f bands and compounds of Pb, Bi or Po weren't tested."}, "notes": ["Spin–orbit coupling is left out. Where the edge is made of the p, d or f levels of As, it can change a mass severalfold, and the other values change with the mass.", "Masses are in electron masses, at the polar phonons' energy from each band edge, and α is the Fröhlich coupling. The model leaves out short-range forces, which can trap a carrier whatever its α.", "The remaining notes are on the crystal's structure and ground state.", "The gap in r²SCAN is typically 20 to 30% too narrow, by our tests."], "structure": {"cell": {"a": 3.932, "c": 19.067}, "sites": [["Zn", "3a", 0, 0, 0], ["Al", "3a", 0, 0, 0.4972], ["As", "3a", 0, 0, 0.8733], ["S", "3a", 0, 0, 0.3762]], "relaxed_in": "r²SCAN", "starting_structure": "a calculated one from the Alexandria database"}, "values": {"electron_frohlich_coupling": 0.383, "electron_polaron_binding_meV": 16, "electron_polaron_mass_m_e": 0.21, "hole_frohlich_coupling": 0.633, "hole_polaron_binding_meV": 26, "hole_polaron_mass_m_e": 0.61, "mean_longitudinal_polar_phonon_meV": 41}, "ground_state": {"method": "r²SCAN", "program": "dft", "energy_above_hull_meV_per_atom": 3, "magnetic_order": "none"}, "notes_on_the_results": {"notes": ["ε∞ is 6.75 and ε₀ is 9.78, and 1/ε∞ − 1/ε₀, as a mean over directions, is 0.0457. The longitudinal polar modes that screen most lie between 31 and 55 meV.", "Electrons, at Γ: the conductivity mass is 0.20, and α uses ⟨√m⟩² = 0.20. Summed over the polar modes, α is 0.38, and with a mean phonon of 41 meV the length √(ħ/2mω) is 21.6 Å. The polaron is bound by 15.6 meV, and its mass is 0.21.", "Holes, at Γ: the conductivity mass is 0.54, and α uses ⟨√m⟩² = 0.56, over 2 bands. Summed over the polar modes, α is 0.63, and with a mean phonon of 41 meV the length √(ħ/2mω) is 12.8 Å. The polaron is bound by 26.2 meV, and its mass is 0.61. With the band's anisotropy, the coupling is taken to add to the polaron's mass as α = 0.72 would in a round band. By direction and band, the masses run from about 0.13 to 4.0 or more, so one mass stands for them only roughly."]}, "run_times": {"this_property": ["r²SCAN DFPT Γ-point phonons, permittivity and Born charges with their ground state (4 atoms, 196 k-points, 1,344-point k-mesh for the field's response in a reduced basis): 3.7 min on 4 vCPUs (AMD EPYC).", "r²SCAN single point with band energies (4 atoms, 108 k-points, bands at 56 k-points): 3 s on 4 vCPUs (AMD EPYC).", "Together these used 15 vCPU-minutes."]}}